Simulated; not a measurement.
{"formula": "CsBiSnCl6", "space_group": "P312", "property": "orbital make-up of the electronic states", "method": {"name": "r²SCAN+rVV10, with Löwdin's projections of the states", "program": "our DFT code", "known_error": "In our tests on 61 crystals, our DFT code and VASP agreed within 0.05 eV on a centre and 1 point on a share nine times in ten, but another choice of orbitals often changes a share by 10 to 60% of itself, and typically moves a centre by 0.1 eV, or by 0.3 for an early metal's d and 0.7 for a metal's p."}, "notes": ["Our DFT code projects the states on free atoms' orbitals, made orthogonal by Löwdin's method, and our own script averages over energy, so counts and shares are approximate.", "A shell's centre is the mean energy of the middle 80% of its filled states, over all its element's atoms, and its marks are the means around their 10% and 90% points. Its count includes its share of the bonds, so a formally empty shell has one too.", "Energies are from the valence-band top, and states are counted down to −17 eV. A shell may have gaps between its marks, so its centre is a mean and needn't be a level. Weight in a distant band can pull a mark far out, and the centre too.", "The shares of the highest filled and the lowest empty state are means over any states that are degenerate with them. Those within 0.3 eV can differ, since a flatter band nearby can outweigh that state.", "The rest of the states lies in shells that aren't named, such as most elements' outer s, or in no orbital, as between the atoms. Most metals' empty p shells aren't projected on, so their neighbours' counts and shares take in part of that weight.", "The empty d shell of Cs isn't projected on, so the other atoms' shares take in part of that weight.", "These states are calculated without spin–orbit coupling, which would split Bi 6p, Cs 5p and Sn 5p.", "The remaining notes are on the crystal's structure and ground state.", "Without spin–orbit coupling, the gap in r²SCAN+rVV10 of a compound of Pb, Bi or Po can be far wider than the real one, as it is in PbTe and Bi₂Te₃.", "With spin–orbit coupling a gap in r²SCAN+rVV10 is usually too narrow, so it needn't be nearer the real one than the gap without."], "values": {"filled_shells": {"Cs 5p": {"electrons_per_atom": 6.0, "centre_eV": -6.96, "lower_mark_eV": -7.0, "upper_mark_eV": -6.7}, "Bi 6s": {"electrons_per_atom": 2.0, "centre_eV": -9.46, "lower_mark_eV": -13.4, "upper_mark_eV": -2.0}, "Bi 6p": {"electrons_per_atom": 1.8, "centre_eV": null, "lower_mark_eV": null, "upper_mark_eV": -3.6}, "Sn 5s": {"electrons_per_atom": 2.0, "centre_eV": -4.21, "lower_mark_eV": -6.9, "upper_mark_eV": 0.0}, "Sn 5p": {"electrons_per_atom": 1.3, "centre_eV": null, "lower_mark_eV": null, "upper_mark_eV": -2.6}, "Cl 3p": {"electrons_per_atom": 5.5, "centre_eV": -2.36, "lower_mark_eV": -4.1, "upper_mark_eV": -1.3}}, "shares_within_0.3_eV_of_the_valence_band_top_percent": {"Cl 3p": 65, "Sn 5s": 33, "the rest": 2}, "shares_within_0.3_eV_of_the_conduction_band_bottom_percent": {"Bi 6p": 45, "Sn 5p": 27, "Cl 3p": 14, "the rest": 14}, "shares_of_the_highest_filled_state_percent": {"Cl 3p": 65, "Sn 5s": 33, "the rest": 2}, "shares_of_the_lowest_empty_state_percent": {"Bi 6p": 38, "Sn 5p": 31, "Cl 3p": 10, "the rest": 21}}, "structure": {"cell": {"a": 7.275, "c": 7.255}, "sites": [["Cs", "1a", 0, 0, 0], ["Bi", "1d", "1/3", "2/3", 0.5], ["Sn", "1f", "2/3", "1/3", 0.5], ["Cl", "6l", 0.0126, 0.3872, 0.2784]], "relaxed_in": "r²SCAN+rVV10", "starting_structure": "a calculated one from the Alexandria database"}, "ground_state": {"method": "r²SCAN+rVV10", "program": "our DFT code", "energy_above_hull_meV_per_atom": 68, "magnetic_order": "none"}, "notes_on_the_results": {"notes": ["Part of Bi 6p lies far down, among the s bands, which pull its lower mark down to −14.7 eV, and can pull its centre too, which comes out at −5.22 eV, so neither is given as a value.", "Part of Sn 5p lies far down, among the s bands, which pull its lower mark down to −14.8 eV, and can pull its centre too, which comes out at −4.84 eV, so neither is given as a value.", "The highest energy at which Cs 5p holds most of the states is −6.88 eV, and the next band begins 0.80 eV above that."]}, "run_times": {"this_property": ["Our DFT code, r²SCAN+rVV10 single point with density of states (9 atoms, 4×4×4 k-mesh, 648-point k-mesh for the density of states): 13 s on 16 vCPUs (AMD EPYC)."]}}